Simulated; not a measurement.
{"formula": "YGe2NbO8", "space_group": "I-4m2", "property": "electric field gradients and quadrupole couplings", "method": {"name": "r²SCAN", "program": "dft", "known_error": "In our tests on 74 crystals, 83 quadrupole couplings of various elements lay typically 10% from the measured ones, and within 25% four times in five, though small ones can be far off."}, "notes": ["The gradients are for atoms at rest. Vzz is the tensor's principal value of largest size. A coupling is the size of eQVzz/h, for the isotope's tabulated quadrupole moment Q (Stone, IAEA, INDC(NDS)-0833, 2021). A site's number counts its element's sites in the structure's order.", "The remaining notes are on the crystal's structure and ground state.", "In a wide-gap oxide of Ti, V, Nb, Ta, Mo or W, the gap in r²SCAN is typically 0 to 15% below the measured edge of absorption, by our tests."], "structure": {"cell": {"a": 6.78, "c": 6.218}, "sites": [["Y", "2a", 0, 0, 0], ["Ge", "2b", 0, 0, 0.5], ["Ge", "2c", 0, 0.5, 0.25], ["Nb", "2d", 0, 0.5, 0.75], ["O", "8i", 0.1988, 0, 0.3193], ["O", "8i", 0.3242, 0, 0.9543]], "relaxed_in": "r²SCAN", "starting_structure": "a calculated one from the Alexandria database"}, "values": {"sites": {"Y": {"Vzz_1e21_V_per_m2": 11.3, "asymmetry": 0.0}, "Ge1": {"Vzz_1e21_V_per_m2": -1.56, "asymmetry": 0.0, "isotope": "73Ge", "quadrupole_coupling_size_MHz": 7.41, "highest_NQR_line_MHz": 1.24}, "Ge2": {"Vzz_1e21_V_per_m2": -11.4, "asymmetry": 0.0, "isotope": "73Ge", "quadrupole_coupling_size_MHz": 53.9, "highest_NQR_line_MHz": 8.99}, "Nb": {"Vzz_1e21_V_per_m2": -0.78, "asymmetry": 0.0, "Vzz_axis": "along c", "isotope": "93Nb", "quadrupole_coupling_size_MHz": 6.04, "highest_NQR_line_MHz": 1.01}, "O1": {"Vzz_1e21_V_per_m2": 10.9, "asymmetry": 0.03, "isotope": "17O", "quadrupole_coupling_size_MHz": 6.74, "highest_NQR_line_MHz": 2.02}, "O2": {"Vzz_1e21_V_per_m2": 8.8, "asymmetry": 0.54, "isotope": "17O", "quadrupole_coupling_size_MHz": 5.45, "highest_NQR_line_MHz": 1.55}}}, "ground_state": {"method": "r²SCAN", "program": "dft", "energy_above_hull_meV_per_atom": 117, "magnetic_order": "none"}, "notes_on_the_results": {"notes": ["By Löwdin's projections, Nb's d orbitals hold 2.87 electrons, and dxy + dx²−y² − (dxz + dyz)/2 − dz² is −0.03, with z along the axis of Vzz. These counts move charge from anions to cations, so they compare only between sites with like neighbours, and to about 0.03 electron. A positive imbalance makes Vzz more positive, but uneven p orbitals, which aren't counted, often outweigh it."]}, "run_times": {"this_property": ["r²SCAN single point with electric field gradients (12 atoms, 256 k-points): 13 s on 4 vCPUs (AMD EPYC).", "r²SCAN single point (12 atoms, 256 k-points): 16 s on 4 vCPUs (AMD EPYC).", "Together these used 1.9 vCPU-minutes."]}}